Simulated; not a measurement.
{"formula": "In5Ga4", "space_group": "C2/m", "property": "plasma frequency and Fermi velocity", "method": {"name": "r²SCAN", "program": "The DFT code and BoltzTraP2 26.3.1", "known_error": "In our tests on 28 metals, its plasma frequencies missed the measured ones by 13% in the median and were mostly too high, most of all in the magnets Fe and FeSn, at 1.7 and 2.6 times the measured."}, "notes": ["BoltzTraP2 interpolated the bands from 12218 irreducible k-points. The sums over the Fermi surface are at 300 K, without spin–orbit coupling. The plasma frequency is Drude's, unscreened. All electrons are taken to have one mean free path λ, which isn't calculated. Correlations that make electrons heavier are left out."], "values": {"plasma_frequency_eV": 7.06, "rms_fermi_velocity_1e5_m_per_s": 10.9, "resistivity_times_mean_free_path_1e-16_ohm_m2": 11.2, "lowest_plasma_frequency_eV": 5.99, "highest_plasma_frequency_eV": 7.78, "resistivity_times_mean_free_path_along_best_axis_1e-16_ohm_m2": 9.39, "resistivity_times_mean_free_path_along_worst_axis_1e-16_ohm_m2": 14.7}, "structure": {"cell": {"a": 11.94, "b": 4.256, "c": 9.638, "beta": 121.17}, "sites": [["In", "2a", 0, 0, 0], ["In", "4i", 0.1285, 0, 0.3907], ["In", "4i", 0.2453, 0, 0.8426], ["Ga", "4i", 0.3738, 0, 0.3997], ["Ga", "4i", 0.4511, 0, 0.1808]], "relaxed_in": "r²SCAN", "starting_structure": "a calculated one from the Alexandria database"}, "ground_state": {"method": "r²SCAN", "program": "dft", "energy_above_hull_meV_per_atom": 71, "magnetic_order": "none"}, "notes_on_the_results": {"notes": ["The plasma frequency is 7.78 eV at 14° from c, 7.29 along b and 5.99 at 14° from the normal to the bc plane, with a root mean square of 7.06. On their own k-mesh, these sums have 0.38 states per eV and atom at the Fermi level.", "The resistivity times λ is 9.39 × 10⁻¹⁶ Ω m² at 14° from c, 10.8 along b and 14.7 at 14° from the normal to the bc plane, with a harmonic mean of 11.2."]}, "run_times": {"this_property": ["r²SCAN single point with band energies, 17 runs (9 atoms, 240 k-points): from 12 s (bands at 112 k-points) to 79 s (bands at 2,443 k-points) on 16 vCPUs, summing to 9.8 min.", "BoltzTraP2, band interpolation and Boltzmann transport, 4 runs (9 atoms, 8 bands): from 9 s (295 irreducible k-points) to 32 s (2,093 irreducible k-points) on 4 vCPUs (AMD EPYC), summing to 67 s.", "BoltzTraP2, band interpolation and Boltzmann transport, 2 runs (9 atoms, 8 bands): 2.6 min (5,728 irreducible k-points) and 7.9 min (12,218 irreducible k-points) on 32 vCPUs (AMD EPYC).", "Together these used 8.3 vCPU-hours."]}}